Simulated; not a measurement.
{"material": "amorphous Ti₃₅Zr₆Te₅₉ oxide", "nominal_atomic_percent": {"O": 66.67, "Te": 19.67, "Ti": 11.67, "Zr": 2.0}, "how_its_cells_were_made": "The learned potential PET-MAD-S 1.6 cooled 6 melts of about 102 atoms (starting temperature 2900 to 3500 K) at 63 to 78 K/ps, with its pressure corrected to DFT's, to 45% of their starting temperature, and then to 300 K in a few ps. VASP, in r²SCAN+rVV10 without spin, then relaxed each glass's atoms and volume at 0 K. Springs kept the hot anions from pairing. So fast a quench leaves more disorder than a real glass has, and the composition may really crystallise or unmix.", "cell": "Number 6 of 6. One cell's values scatter about the glass's.", "atoms_in_the_cell": {"O": 68, "Te": 20, "Ti": 12, "Zr": 2}, "structure": {"method": "A learned potential's quench, last relaxed in r²SCAN+rVV10 by our DFT code.", "cubic_cell_side_angstrom": 11.325, "positions_angstrom": {"O": [[5.15, 2.91, 9.5], [8.81, 10.71, 5.42], [6.56, 2.54, 4.74], [8.3, 0.65, 10.25], [0.34, 6.78, 5.68], [11.11, 10.15, 6.65], [1.02, 2.77, 3.35], [6.49, 10.0, 6.49], [4.44, 10.56, 2.29], [8.94, 2.15, 5.46], [11.28, 0.48, 4.53], [9.37, 2.98, 8.52], [10.02, 6.4, 3.47], [9.57, 0.23, 7.97], [7.66, 0.44, 3.31], [9.71, 1.84, 2.64], [2.55, 6.53, 7.25], [4.82, 1.63, 0.35], [6.87, 10.7, 0.78], [0.17, 3.43, 10.2], [9.78, 10.73, 1.52], [2.02, 9.3, 11.12], [4.06, 5.46, 9.5], [5.98, 10.74, 8.94], [7.09, 1.32, 7.47], [5.22, 4.36, 0.9], [1.09, 10.67, 2.23], [9.55, 2.31, 0.16], [6.07, 4.11, 6.78], [1.56, 6.79, 9.5], [2.87, 0.62, 3.68], [8.31, 4.12, 3.24], [7.04, 8.93, 3.8], [7.72, 7.21, 10.08], [8.07, 4.72, 0.52], [2.82, 8.32, 2.18], [10.46, 9.13, 10.55], [2.03, 2.03, 8.66], [2.2, 0.13, 6.2], [10.71, 4.4, 1.91], [7.03, 4.68, 9.45], [10.95, 7.94, 8.06], [7.03, 2.27, 1.79], [11.25, 4.88, 7.64], [1.16, 9.36, 4.27], [1.86, 3.91, 5.61], [7.65, 6.71, 2.34], [0.7, 10.53, 9.1], [5.41, 0.1, 4.83], [2.44, 5.44, 1.24], [5.87, 8.27, 1.35], [3.83, 9.62, 7.42], [8.47, 9.46, 8.66], [8.2, 7.16, 7.27], [2.31, 0.59, 11.18], [10.93, 8.47, 1.9], [6.73, 6.35, 4.87], [3.72, 3.85, 7.56], [3.81, 2.39, 5.17], [8.47, 4.38, 6.58], [4.08, 4.74, 3.41], [2.87, 3.17, 10.74], [3.49, 9.42, 4.74], [5.84, 6.38, 7.72], [3.63, 7.42, 11.09], [9.74, 6.6, 0.42], [11.28, 2.05, 6.57], [10.64, 4.28, 5.03]], "Te": [[6.15, 7.35, 3.21], [9.44, 8.49, 0.68], [0.79, 10.69, 11.01], [5.21, 9.87, 0.69], [8.63, 5.47, 10.21], [7.05, 8.06, 8.45], [2.15, 9.59, 6.13], [6.28, 2.97, 0.1], [5.08, 11.03, 7.24], [1.99, 7.46, 0.67], [3.37, 7.15, 9.04], [1.81, 3.81, 9.23], [10.27, 1.91, 9.75], [3.49, 4.03, 1.82], [4.63, 1.34, 3.69], [0.27, 5.65, 4.17], [3.68, 4.34, 5.73], [3.63, 1.47, 10.04], [10.9, 10.08, 3.24], [11.25, 2.62, 1.81]], "Ti": [[7.35, 2.74, 6.4], [10.25, 3.65, 6.7], [7.81, 11.32, 8.67], [9.0, 5.39, 2.19], [5.34, 4.5, 8.56], [7.19, 10.52, 4.65], [0.69, 6.57, 7.52], [8.11, 2.36, 3.69], [7.15, 5.77, 6.47], [10.19, 0.36, 6.1], [10.52, 9.67, 8.35], [2.72, 9.92, 3.12]], "Zr": [[8.35, 0.7, 1.15], [1.52, 1.79, 5.11]]}}, "density": {"method": "The volume that VASP's r²SCAN+rVV10 gave after the learned potential's quench.", "known_error": "It was 4% from the measured density (root mean square) in 45 oxide glasses and dense films.", "g_per_cm3": 5.03}, "thermal_conductivity": {"method": "Calculated by the harmonic theory of Allen and Feldman, in r²SCAN+rVV10 without spin, by our plane-wave PAW DFT code. That relaxed the cell's atoms again at its volume, to 0.003 eV/Å, and found its force constants by perturbation theory, at 500 eV and Γ. They were interpolated to 4×4×4 wavevectors, with the long-ranged forces of the Born charges. A mode's diffusivity sums its couplings to the others by the heat flux, and we gave that sum's delta function a Gaussian's standard deviation of 1 meV, which is four spacings of the lower half of the modes. The modes have Bose–Einstein statistics, and the structure is frozen at every temperature. Anharmonicity, the long free paths of sound waves, any electrons' heat and a film's interfaces are left out.", "known_error": "It usually reads low, and it failed its check on films. For about 55 bulk oxide glasses at room temperature, it gave a median 0.8 of the measured value, and 0.65 to 1.1 for eight in ten. About a quarter of those were measured as diffusivities, which we multiplied by our own heat capacities. For 19 oxide and nitride films the median was 0.8 too, but that range was 0.5 to 1.6, and it predicted the changes between one laboratory's films no better than assuming none. In–Zn and In–Ga–Zn oxides read 0.45 to 0.75, and no oxide of Hf or Zr could be checked. Other temperatures are nearly unchecked, and the cold values can be much lower still, as Si₃N₄'s was at 100 K.", "at_300_k_w_per_m_k": 0.713, "along_x_y_and_z_at_300_k_w_per_m_k": [0.668, 0.742, 0.729], "by_temperature_w_per_m_k": {"100 K": 0.361, "150 K": 0.495, "200 K": 0.592, "250 K": 0.662, "300 K": 0.713, "400 K": 0.778, "500 K": 0.815, "600 K": 0.837}}, "dielectric_response": {"method": "Perturbation theory in r²SCAN+rVV10 by our DFT code, on a shifted 2×2×2 mesh, with the ions' part from the harmonic modes at Γ. One soft mode can dominate that part in a cell.", "known_error": "These weren't themselves checked against measurements. In 356 oxide cells both constants were a median 2% above those of a method in VASP, whose static constant erred by about 25% against measured oxides. That one was 1.6 to 1.8 times too high for five of nine films with much La or Zr, and only 0.4 to 0.6 of the four highest measured constants, those of Nb₂O₅, SrTa₂O₆, LaLuO₃ and a bismuth borate.", "electronic_dielectric_constant": 4.92, "static_dielectric_constant": 31.1, "mean_born_charges_e": {"O": -2.42, "Te": 4.52, "Ti": 5.27, "Zr": 5.52}}, "run_times": ["r²SCAN+rVV10 relaxation, perturbation theory with a field and Allen–Feldman sums in our DFT code (102 atoms): 665 s on 16 vCPUs (AMD EPYC)."]}